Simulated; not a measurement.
{"formula": "Zr5Ge2Bi2", "space_group": "Cmce", "property": "optical response and colour of a metal", "method": {"name": "r²SCAN", "program": "dft", "known_error": "In our tests on 21 metals, its reflectance near 633 nm missed the measured one by 4 percentage points in the median, but by 19 to 28 in copper, TiN and AuAl₂, and in an earlier test by 38 in VN."}, "notes": ["The spectrum is that of independent particles, without local fields or spin–orbit coupling. The free electrons' damping isn't calculated, but taken as 0.1 eV. The transitions between bands are smeared by 0.1 eV, and their lifetimes, which would smooth peaks and dips, are left out.", "A reflectance is a flat surface's at normal incidence, and the colour is that of its mirror reflection in daylight. They and ε are means over polarisations. The film is free-standing and has that mean ε, and the sunlight is AM1.5G. The sphere is far smaller than the wavelength, and a value for a range is a mean over photon energy. The dip is the lowest clear local minimum from 390 to 750 nm, and its place is only rough.", "The lowest plasmon is taken as the first energy at which ε₁ rises through zero with an ε₂ under 2, or under 5 if that zero is sharp. The strongest peak of energy loss can lie far higher. Over 8 eV ε₁ often grazes zero, so the plasmon can be many eV wide, and another zero could have counted. Its energy hasn't been tested against measurement."], "values": {"unscreened_plasma_energy_of_free_electrons_eV": 1.96, "least_unscreened_plasma_energy_over_polarisations_eV": 1.91, "polarisation_of_plasmon_and_onset": "none, as they are those of the mean ε", "lowest_plasmon_eV": 17.05, "interband_onset_eV": null, "reflectance_percent": {"450 nm": 41, "550 nm": 45, "633 nm": 45, "650 nm": 45}, "permittivity_at_633_nm": {"ε1": 4.2, "ε2": 15}, "dip_in_reflectance": {"wavelength_nm": 440, "reflectance_percent": 40}, "interband_ε2": {"0.5 eV": 59, "0.75 eV": 44, "1 eV": 37, "1.25 eV": 26, "1.5 eV": 20, "2 eV": 15, "3 eV": 14, "5 eV": 12}, "colour_CIELAB": {"L*": 72, "a*": 0, "b*": 4, "C*": 4}, "sunlight_absorbed_by_an_opaque_piece_percent": 49, "daylight_through_a_10_nm_film_percent": 30, "width_of_hyperbolic_range_eV": 0.0, "absorption_of_a_small_sphere_in_water_um2_per_um3": {"400 to 700 nm": 14, "700 to 1350 nm": 6.2}, "mean_interband_ε2_from_800_to_2500_nm": 36}, "structure": {"cell": {"a": 14.588, "b": 7.419, "c": 7.366}, "sites": [["Zr", "4a", 0, 0, 0], ["Zr", "16g", 0.122, 0.1622, 0.3324], ["Ge", "8f", 0, 0.1316, 0.6302], ["Bi", "8d", 0.2086, 0, 0]], "relaxed_in": "r²SCAN", "starting_structure": "a calculated one from the Alexandria database"}, "ground_state": {"method": "r²SCAN", "program": "dft", "energy_above_hull_meV_per_atom": 0, "magnetic_order": "none"}, "notes_on_the_results": {"notes": ["The free electrons' plasma energy is 1.96 eV (1.9 along a, 2.1 along b and 1.9 along c). The mean ε₁ first rises through zero at 0.37 eV, but with an ε₂ of 79 that is too damped to count as a plasmon. The lowest zero that is sharp, or has little loss, is the plasmon at 17.05 eV.", "The mean ε₂ of the transitions between bands is already over 1 at 0.3 eV, the lowest energy that is looked at, so no onset is given. A clear window, in which it stays under 1 just above the plasmon, is looked for only where the plasmon lies under 5 eV.", "At 633 nm, depending on the polarisation, it reflects 41% along a, 47% along b and 47% along c, a contrast of 7 points by the unrounded values.", "The absorption of a small sphere of it in water has no strong, clear peak between 0.5 and 5 eV, but rises to 39 μm² per μm³ by 5 eV. The sphere's plasmon needs ε₁ near −3.5 and a small ε₂.", "From 0.59 eV to 1.73 eV, ε₁ is negative for one polarisation and positive for another, and that is the widest of several such stretches. But to count as hyperbolic it has to be larger in size than ε₂ in both, and no such range is 0.05 eV wide. Within that stretch it comes nearest at 1.04 eV, where ε is −3.9 + 33i along a, 3.6 + 33i along b and 1.9 + 40i along c."]}, "run_times": {"this_property": ["r²SCAN single point with independent-particle optics (18 atoms, 144 k-points, 36-point k-mesh for the optics, 282 bands, k·p interpolation between the k-points): 58 s on 16 vCPUs (AMD EPYC)."]}}